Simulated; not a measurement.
{"formula": "LiCl·H2O", "space_group": "Cmcm", "property": "point defect", "of": {"defect": "N on O's site"}, "method": {"name": "r²SCAN supercell at one k-point, searched from several starting structures in PBEsol, relaxed in VASP, given its energies by single points in our DFT code, corrected for its size, and set against HSE06's band edges", "program": "VASP 6.6.1 for the supercells' structures, with our DFT code for their energies, our DFT code for the band edges and the permittivity, and pydefect 0.10.1 for the correction", "known_error": "Twenty-four acceptors' levels were 0.26 eV from measured ones on average, and mostly too deep; formation energies were 0.5 eV off for Schottky and Frenkel pairs, nearly all in halides, and a like calculation of neutral oxygen vacancies was 0.8 eV off. All those tests but the oxygen vacancies' had VASP's energies for the supercells, and not our DFT code's. The cells weren't relaxed again in our DFT code, which would usually change the energies only slightly. A capture's relaxation and emission peak are more sensitive to that."}, "notes": ["Charges from +3 to −1 were calculated, in a supercell of 80 atoms whose images lie 10.7 Å apart. There, at one mean-value k-point, away from Γ, VASP relaxed 17 defect structures with PBEsol, and then, with r²SCAN, the best at each charge that the defect held. A relaxation stops, often at its first step in the second functional, once it is predicted to gain under 4 meV more in the first or 8 meV in the second, and that gain is counted. One that runs out of steps may have up to 50 meV left. The size correction (after Kumagai and Oba) uses a static permittivity of 8.6 to 9.5 by axis.", "The remaining notes are on the crystal's structure and ground state.", "The gap in r²SCAN is typically 20 to 30% too narrow, by our tests."], "caution": "Some of these results are doubtful; see the notes after them.", "values": {"host_band_gap_eV": 6.94, "stable_charges": [3, 1, 0, -1], "further_charges_may_be_stable": true, "transition_levels": [{"charges": "+3/+1", "above_valence_band_eV": null, "below_conduction_band_eV": null}, {"charges": "+1/0", "above_valence_band_eV": 2.21, "below_conduction_band_eV": 4.74}, {"charges": "0/-1", "above_valence_band_eV": 3.3, "below_conduction_band_eV": 3.65}], "formation_energy_with_fermi_level_at_valence_band_top_eV": {"+3": null, "+2": null, "+1": null, "0": 3.62, "-1": 6.92}, "formation_energy_with_fermi_level_in_mid_gap_eV": 3.45, "growth_for_these_energies": {"favours_the_defect": "most", "chemical_potentials_from_elements_at_0_K_eV": {"N": -1.03, "O": -1.81}, "in_equilibrium_with": ["H₂ gas at 1000 K and 1 bar", "N₂ gas at 1000 K and 1 bar", "solid LiCl from the Materials Project"]}, "unpaired_electrons": {"+3": null, "+1": null, "0": 1, "-1": 0}, "capture_of_a_carrier": {"charge_before": 0, "captures": "electron", "zero_phonon_line_eV": 3.64, "relaxation_energy_eV": 1.26, "mean_phonon_energy_meV": 80, "huang_rhys_factor": 15.8, "classical_barrier_to_nonradiative_capture_eV": 1.13, "emission_peak_if_radiative_eV": 2.38, "emission_width_at_300_K_eV": 0.78}}, "structure": {"cell": {"a": 7.592, "b": 7.681, "c": 7.591}, "sites": [["Li", "4a", 0, 0, 0], ["Li", "4c", 0, 0.3197, 0.25], ["O", "8f", 0, 0.2652, 0.507], ["H", "16h", 0.1004, 0.3147, 0.5705], ["Cl", "8g", 0.2389, 0.0248, 0.25]], "relaxed_in": "r²SCAN", "starting_structure": "a measured one from the Crystallography Open Database"}, "ground_state": {"method": "r²SCAN", "program": "our DFT code", "energy_above_hull_meV_per_atom": 0, "magnetic_order": "none"}, "notes_on_the_results": {"notes": ["Aligned by the mean electrostatic potential, HSE06's valence-band top lies 0.59 eV below r²SCAN's, and its conduction-band bottom 0.20 eV above r²SCAN's, whose gap is 6.15 eV with the supercell's settings. Unless it is said below, a deep level stays put while those edges move, so its depth changes by that edge's shift.", "The formation energies and levels are from single points in our DFT code with r²SCAN, at the same k-point, on the structures that VASP relaxed: the perfect cell's and the defect's at charges of +3, +2, +1, 0 and −1. The elements' energies are our DFT code's too, as the chemical potentials are. The structures, the spins, the orbitals that decide which states count and the relaxation that follows a capture are VASP's. So are r²SCAN's own gap and band edges above, and the energy by which the perfect crystal traps a carrier, which therefore compares only roughly with the energies here.", "A charge between +3 and +1 may be stable too.", "At a charge of −1, it has 2 H at 1.02 Å, where O had 2 H at 0.98 Å. At a charge of 0, with one unpaired electron and 87% of the atoms' spin on one N, it has 2 H at 1.03 Å, where O had 2 H at 0.98 Å. At a charge of +1, it has 2 H at 1.03 Å, where O had 2 H at 0.98 Å, and lies 0.7 Å off the site, and one H atom has moved 1.0 Å off its site. At a charge of +3, it has 2 H at 1.03 Å, where O had 2 H at 0.98 Å, and lies 1.6 Å off the site, and one Cl atom has moved 2.5 Å towards the defect's site, and two Cl have formed a bond of 2.08 Å.", "At a charge of 0 the defect can capture an electron from the conduction-band bottom, which frees 3.64 eV. The atoms then move, by 2.8 amu^½ Å in mass-weighted distance, and give 1.26 eV to phonons, so the emission peaks at 2.38 eV. Of that relaxation, 0.57 eV is the correction for the cell's size, mostly for the ions' polarisation beyond it. The motion and its forces are only those within the cell. By the forces that set off that motion, the phonons' mean energy is 80 meV, and so the Huang–Rhys factor is 16. That makes the band 0.75 eV wide at half its height in the cold, and 0.78 eV at 300 K. The two states' parabolas cross 1.1 eV up, which is the classical barrier to capture without light. Any error in HSE06's gap passes into these energies. Stiff modes rule the phonons' mean energy, so the Huang–Rhys factor is a lower bound. In our tests in GaN, this method's emission peaks were 0.15 to 0.9 eV too low.", "That near the valence-band top, and at so high a charge, (+3/+1) may not lie in the gap at all, given the error of the correction for the cell's size.", "Cl₂, H₂, N₂ and O₂ are taken as no richer than at 1000 K and 1 bar, and all else is at 0 K. With the Fermi level less than 0.02 eV below the conduction-band bottom its energy is below zero, so it would form until it had pushed the Fermi level back.", "The size correction reaches 2.0 eV, so the energy at a charge of +3 is less sure. The level (+3/+1) lies inside r²SCAN's own valence band, and would leave the gap if it moved with that edge to HSE06's. By this method, the last hole at a charge of +3 is bound hardly more deeply, if at all, than one that traps itself in the perfect crystal, which gains 1.30 eV with its self-interaction avoided. So it may belong or pass to the host, and that charge may not be stable. Only the nearest neighbours are listed, so longer bonds may be left out. HSE06 often makes so wide a gap too narrow, by a few tenths of an eV or, in the widest, by over 2 eV, so levels may lie further from one edge or both than is given, and one just inside the true gap may be missed. The edges' error also passes into the formation energies of charged states, and of those with a shallow or localised carrier.", "With two or more holes, this defect may have a lower structure than the search found, since the atoms around it can then bond or move in more ways than were tried. So the values that this is likeliest to change aren't given, and the others are for the structures that were found."]}, "run_times": {"this_property": ["Our DFT code, r²SCAN single point (20 atoms, 36 k-points): 7 s on 4 vCPUs (AMD EPYC).", "Our DFT code, HSE06 single point with band energies (20 atoms, 32 k-points, bands at 1 k-point): 22 s on 16 vCPUs (AMD EPYC).", "Our DFT code, r²SCAN single point with band energies (20 atoms, 108 k-points, bands at 4 k-points): 10 s on 4 vCPUs (AMD EPYC).", "Our DFT code, r²SCAN DFPT Γ-point phonons, permittivity and Born charges with their ground state (20 atoms, 36 k-points, further k-points of its own for the field's response): 22 s on 16 vCPUs (AMD EPYC).", "pydefect, finite-size charge corrections, 20 runs: 2 to 3 s each on 4 vCPUs, summing to 52 s.", "Our DFT code, r²SCAN single point, 6 runs (80 atoms, 1 k-point): from 95 s (charged cell) to 6.5 min (spin-polarised) on 4 vCPUs (Intel Xeon), summing to 19 min.", "Its runs, timed or not, include those on the perfect crystal, and any on an element, but not those behind its hull of competing phases."]}}